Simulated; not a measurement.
{"series": "Permittivity and gap: perovskite SrMO₃ with 1 La for Sr and 1 N for O in 8 formula units, in the lowest arrangement found, stress-free", "what_changes": "M", "about": "These values are gathered from the members' own records, and the series may have further members that aren't given here. A pair of members is compared in the methods that have both. The methods disagree on it if two put it in opposite orders, each by more than any stated margin, and it's otherwise too close to tell if one is within that margin. Signs are counted likewise. A percentage is null where the mean size is within the margin. Agreement between methods doesn't show that they're right.", "quantities": [{"quantity": "1000 over the mean static permittivity", "methods_and_checks": [{"for": ["Hf", "Zr"], "about": "DFT in VASP at 0 K, in small ordered cells, from structures that the learned potential PET-MAD proposed. Each functional has its own relaxations. A ferroelectric cell's permittivity is that of one frozen domain. So a dopant or strain that makes it more polar can lower it here, and yet raise it at room temperature, by bringing the Curie point nearer. No such permittivity has a check against measurements. Of the checks against measurements that bear on such cells, r²SCAN+rVV10 passed 2 and missed 1, as the members' records say. It missed the check of changes with doping and alloying. A doped cell is one arrangement in one shape of cell, either of which can decide the sign of a change."}, {"for": ["Ti"], "about": "DFT in VASP at 0 K, in small ordered cells, from structures that the learned potential PET-MAD proposed. Each functional has its own relaxations. A ferroelectric cell's permittivity is that of one frozen domain. So a dopant or strain that makes it more polar can lower it here, and yet raise it at room temperature, by bringing the Curie point nearer. No such permittivity has a check against measurements. Of the checks against measurements that bear on such cells, r²SCAN+rVV10 passed 2 and missed 3, as the members' records say. It missed the check of changes with doping and alloying. A doped cell is one arrangement in one shape of cell, either of which can decide the sign of a change. Undoped SrTiO₃ is slightly ferroelectric here in r²SCAN+rVV10 and PBEsol, but not in the LDA, so a change that undoes this can raise its permittivity. The real crystal isn't polar even when cold, because of its ions' quantum motion, which is left out here."}], "members": [{"member": "Hf", "note": "By formal charges, its ions' shifts give a polarisation in µC/cm² of 1.5 in r²SCAN+rVV10, 1.4 in PBEsol and 1.4 in the LDA. Its own record lists a doubt.", "r²SCAN+rVV10": 34.1, "PBEsol": 31.3, "LDA": 33.3}, {"member": "Ti", "note": "By formal charges, its ions' shifts give a polarisation in µC/cm² of 7.1 in r²SCAN+rVV10, 9.6 in PBEsol and 4.1 in the LDA. Its own record lists a doubt.", "r²SCAN+rVV10": 2.9, "PBEsol": 3.4, "LDA": 3.4}, {"member": "Zr", "note": "By formal charges, its ions' shifts give a polarisation in µC/cm² of 1.5 in r²SCAN+rVV10, 1.6 in PBEsol and 1.6 in the LDA. Its own record lists a doubt.", "r²SCAN+rVV10": 27.6, "PBEsol": 25.3, "LDA": 28.4}], "agreement": {"margin": 0.5, "all methods": {"on_each_member's_sign": {"agree": 3, "disagree": 0}, "on_each_pair's_order": {"agree": 3, "disagree": 0}}, "PBEsol against r²SCAN+rVV10": {"on_each_member's_sign": {"agree": 3, "disagree": 0}, "on_each_pair's_order": {"agree": 3, "disagree": 0}, "mean_difference": -1.53, "mean_absolute_difference_as_percent_of_the_mean_size": 8.7, "mean_absolute_difference_in_changes_between_members_as_percent_of_their_mean_size": 10.6}, "LDA against r²SCAN+rVV10": {"on_each_member's_sign": {"agree": 3, "disagree": 0}, "on_each_pair's_order": {"agree": 3, "disagree": 0}, "mean_difference": 0.167, "mean_absolute_difference_as_percent_of_the_mean_size": 3.3, "mean_absolute_difference_in_changes_between_members_as_percent_of_their_mean_size": 5.1}}}, {"quantity": "the permittivity between fields of ±1 MV/cm along the most polarisable axis", "methods_and_checks": [{"for": ["Hf", "Zr"], "about": "DFT in VASP at 0 K, in small ordered cells, from structures that the learned potential PET-MAD proposed. Each functional has its own relaxations. For such cells it has no check against measurements. A doped cell is one arrangement in one shape of cell, either of which can decide the sign of a change."}, {"for": ["Ti"], "about": "DFT in VASP at 0 K, in small ordered cells, from structures that the learned potential PET-MAD proposed. Each functional has its own relaxations. Of the checks against measurements that bear on such cells, r²SCAN+rVV10 passed none and missed 1, as the members' records say. A doped cell is one arrangement in one shape of cell, either of which can decide the sign of a change."}], "members": [{"member": "Hf", "note": "Its own record lists a doubt.", "r²SCAN+rVV10": 30.2, "PBEsol": 33.4, "LDA": 31.4}, {"member": "Ti", "note": "The field switches it in r²SCAN+rVV10 and PBEsol. Its own record lists a doubt.", "r²SCAN+rVV10": 253.0, "PBEsol": 256.0, "LDA": 189.0}, {"member": "Zr", "note": "Its own record lists a doubt.", "r²SCAN+rVV10": 38.4, "PBEsol": 42.1, "LDA": 38.4}], "agreement": {"margin": 5.7, "all methods": {"on_each_member's_sign": {"agree": 3, "disagree": 0}, "on_each_pair's_order": {"agree": 3, "disagree": 0}}, "PBEsol against r²SCAN+rVV10": {"on_each_member's_sign": {"agree": 3, "disagree": 0}, "on_each_pair's_order": {"agree": 3, "disagree": 0}, "mean_difference": 3.3, "mean_absolute_difference_as_percent_of_the_mean_size": 3.1, "mean_absolute_difference_in_changes_between_members_as_percent_of_their_mean_size": 0.3}, "LDA against r²SCAN+rVV10": {"on_each_member's_sign": {"agree": 3, "disagree": 0}, "on_each_pair's_order": {"agree": 3, "disagree": 0}, "mean_difference": -20.9, "mean_absolute_difference_as_percent_of_the_mean_size": 20.3, "mean_absolute_difference_in_changes_between_members_as_percent_of_their_mean_size": 29.3}}}, {"quantity": "the gap, in eV", "methods_and_checks": ["DFT in VASP at 0 K, in small ordered cells, from structures that the learned potential PET-MAD proposed. Each functional has its own relaxations, but for the hybrids and any G₀W₀, which are on the r²SCAN+rVV10 structures. Of the checks against measurements that bear on such cells, HSE06 passed 1 and missed none, as the members' records say. A doped cell is one arrangement in one shape of cell, either of which can decide the sign of a change."], "members": [{"member": "Hf", "note": "Its own record lists a doubt.", "r²SCAN+rVV10": 3.64, "PBEsol": 3.12, "LDA": 3.01, "HSE06": 4.6, "dielectric-dependent hybrid": 5.06}, {"member": "Ti", "note": "Its own record lists a doubt.", "r²SCAN+rVV10": 1.84, "PBEsol": 1.58, "LDA": 1.46, "HSE06": 2.81, "dielectric-dependent hybrid": 2.75}, {"member": "Zr", "note": "Its own record lists a doubt.", "r²SCAN+rVV10": 3.16, "PBEsol": 2.68, "LDA": 2.62, "HSE06": 4.17, "dielectric-dependent hybrid": 4.51}], "agreement": {"margin": 0.02, "all methods": {"on_each_member's_sign": {"agree": 3, "disagree": 0}, "on_each_pair's_order": {"agree": 3, "disagree": 0}}, "PBEsol against r²SCAN+rVV10": {"on_each_member's_sign": {"agree": 3, "disagree": 0}, "on_each_pair's_order": {"agree": 3, "disagree": 0}, "mean_difference": -0.42, "mean_absolute_difference_as_percent_of_the_mean_size": 14.6, "mean_absolute_difference_in_changes_between_members_as_percent_of_their_mean_size": 14.4}, "LDA against r²SCAN+rVV10": {"on_each_member's_sign": {"agree": 3, "disagree": 0}, "on_each_pair's_order": {"agree": 3, "disagree": 0}, "mean_difference": -0.517, "mean_absolute_difference_as_percent_of_the_mean_size": 17.9, "mean_absolute_difference_in_changes_between_members_as_percent_of_their_mean_size": 13.9}, "HSE06 against r²SCAN+rVV10": {"on_each_member's_sign": {"agree": 3, "disagree": 0}, "on_each_pair's_order": {"agree": 3, "disagree": 0}, "mean_difference": 0.98, "mean_absolute_difference_as_percent_of_the_mean_size": 34.0, "mean_absolute_difference_in_changes_between_members_as_percent_of_their_mean_size": 2.8}, "dielectric-dependent hybrid against r²SCAN+rVV10": {"on_each_member's_sign": {"agree": 3, "disagree": 0}, "on_each_pair's_order": {"agree": 3, "disagree": 0}, "mean_difference": 1.23, "mean_absolute_difference_as_percent_of_the_mean_size": 42.6, "mean_absolute_difference_in_changes_between_members_as_percent_of_their_mean_size": 28.3}}}]}